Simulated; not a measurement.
{"formula": "PrSc3(BO3)4", "space_group": "C2/c", "property": "orbital make-up of the electronic states", "method": {"name": "r²SCAN, with Löwdin's projections of the states", "program": "our DFT code", "known_error": "In our tests on 61 crystals, our DFT code and VASP agreed within 0.05 eV on a centre and 1 point on a share nine times in ten, but another choice of orbitals often changes a share by 10 to 60% of itself, and typically moves a centre by 0.1 eV, or by 0.3 for an early metal's d and 0.7 for a metal's p."}, "notes": ["Our DFT code projects the states on free atoms' orbitals, made orthogonal by Löwdin's method, and our own script averages over energy, so counts and shares are approximate.", "A shell's centre is the mean energy of the middle 80% of its filled states, over all its element's atoms, and its marks are the means around their 10% and 90% points. Its count includes its share of the bonds, so a formally empty shell has one too.", "What a shell has below the lowest energy that is counted, as in the 2s bands of N, O and F, is left out, so its count can be short.", "Energies are from the valence-band top, and states are counted down to −12 eV. A shell may have gaps between its marks, so its centre is a mean and needn't be a level. Weight in a distant band can pull a mark far out, and the centre too.", "The shares of the highest filled and the lowest empty state are means over any states that are degenerate with them. Those within 0.3 eV can differ, since a flatter band nearby can outweigh that state.", "The rest of the states lies in shells that aren't named, such as most elements' outer s, or in no orbital, as between the atoms. Most metals' empty p shells aren't projected on, so their neighbours' counts and shares take in part of that weight.", "The d shells of Pr and Sc are wide enough to take in part of the neighbours' states, so their weight in the filled states can be too high.", "The remaining notes are on the crystal's structure and ground state.", "Pr is calculated as trivalent, with its 4f electrons held in the core, so their moment and levels are left out. Its PAW file is pslibrary's, regenerated with an added f projector that was set by agreement with VASP.", "Pr's filled 4f level can really lie above the anions' bands, and narrow the gap greatly.", "The gap in r²SCAN is usually too narrow, unless a real 4f level lies inside it."], "structure": {"cell": {"a": 7.723, "b": 9.862, "c": 12.039, "beta": 105.2}, "sites": [["Pr", "4e", 0, 0.0347, 0.25], ["Sc", "4e", 0, 0.5745, 0.25], ["Sc", "8f", 0.0479, 0.2503, 0.5251], ["B", "8f", 0.2018, 0.3042, 0.2261], ["B", "8f", 0.2456, 0.0246, 1.0001], ["O", "8f", 0.069, 0.2364, 0.1483], ["O", "8f", 0.0982, 0.0903, 0.9323], ["O", "8f", 0.1117, 0.4051, 0.9317], ["O", "8f", 0.1617, 0.2716, 0.7053], ["O", "8f", 0.2026, 0.4422, 0.2402], ["O", "8f", 0.2468, 0.1151, 0.4949]], "relaxed_in": "r²SCAN", "starting_structure": "a measured one from the Crystallography Open Database"}, "values": {"filled_shells": {"Pr 5d": {"electrons_per_atom": 1.1, "centre_eV": -2.93, "lower_mark_eV": -5.3, "upper_mark_eV": -1.1}, "Sc 3d": {"electrons_per_atom": 1.1, "centre_eV": -3.16, "lower_mark_eV": -5.7, "upper_mark_eV": -1.1}, "B 2p": {"electrons_per_atom": 1.0, "centre_eV": -4.39, "lower_mark_eV": -5.2, "upper_mark_eV": -3.1}, "O 2p": {"electrons_per_atom": 4.9, "centre_eV": -2.69, "lower_mark_eV": -5.5, "upper_mark_eV": -0.6}}, "shares_within_0.3_eV_of_the_valence_band_top_percent": {"O 2p": 95, "Sc 3d": 2, "Pr 5d": 1, "B 2p": 1, "the rest": 1}, "shares_within_0.3_eV_of_the_conduction_band_bottom_percent": {"Sc 3d": 85, "Pr 5d": 6, "O 2p": 5, "B 2p": 2, "the rest": 3}, "shares_of_the_highest_filled_state_percent": {"O 2p": 97, "Sc 3d": 1, "the rest": 2}, "shares_of_the_lowest_empty_state_percent": {"Sc 3d": 77, "Pr 5d": 13, "O 2p": 4, "B 2p": 2, "the rest": 4}}, "ground_state": {"method": "r²SCAN", "program": "our DFT code", "energy_above_hull_meV_per_atom": 0, "magnetic_order_without_4f_moments": "none"}, "run_times": {"this_property": ["Our DFT code, r²SCAN single point with density of states (40 atoms, 75 k-points, 500-point k-mesh for the density of states): 1.7 min on 16 vCPUs (AMD EPYC)."]}}